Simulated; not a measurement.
{"property": "XPS core-level shifts at a defect", "host": "β-Ga₂O₃", "formula": "Ga2O3", "space_group": "C2/m", "defect": "F on a site of O next to Li on a site of Ga", "symbol": "F_O–Li_Ga(-1)", "charge": -1, "series": ["Core-level shifts of F in β-Ga₂O₃", "Core-level shifts of Li in β-Ga₂O₃", "Core-level shifts of the host's atoms around a guest on a site of O next to Li on a site of Ga in β-Ga₂O₃"], "method": "Every value is calculated by DFT, and not measured, in the plane-wave PAW program VASP 6.6.1. The cell has 170 sites, on a lattice from r²SCAN in our DFT code, with one mean-value k-point, a cutoff of 410 eV, a finer grid for the density than usual and the PAW files F, Ga_d_GW, Li_GW and O. The start is the lowest state of this charge in an earlier search of many sites, shapes and spins, in r²SCAN and HSE06. Its relaxation is in the meta-GGA r²SCAN, as a closed shell. That state's bonds, charges and core levels are used to choose at most three atoms, within 5.5 Å of the defect. On that structure, r²SCAN, the screened hybrid HSE06 and the GGA PBEsol give each one's binding energy as the difference of two total energies (ΔSCF), without and with a whole core hole. Its electron leaves the cell, the valence electrons relax, and the atoms and the other core electrons are held. The hole has no spin, and there is no spin–orbit coupling. Such an energy holds a constant of the PAW file, so only its shift is given, from a reference in the same supercell. Our own code aligns each cell with the perfect one by its far atoms' core levels, and takes out the potential of a charged defect's images, as Kumagai and Oba's point charges (Phys. Rev. B 89, 195205) in the crystal's calculated static permittivity. Bader charges are from critic2, with the smooth valence density summed in the whole density's basins, so they can differ from all-electron ones. The warm-ups start from neutral atoms' density, which in a charged cell draws a harmless warning from VASP's mixer (BRMIX).", "definitions": "A positive shift is to a higher binding energy. It's that between two peaks of one sample, with one Fermi level, in the limit of few defects. A defect that moves the Fermi level also moves all the peaks together, which isn't counted. A charged defect's own potential is counted, with no screening by free carriers or by a nearby defect of the other sign. The initial-state part is from the Kohn–Sham core level in the ground state, and the screening part is the rest, which is negative where the electrons screen the hole better than at the reference. The final state is the one that an SCF with a closed shell reached, and there are no satellites, widths or intensities. Few atoms lie beside a dilute defect, so a shift doesn't show that its peak could be seen. A small v is a vacancy.", "lab_check": "This method missed its lab check, whose mark was a mean miss of 25%. On 36 shifts of a host's atom with one or two known bonds changed, r²SCAN's mean miss was 0.63 eV, or 56% of the measured shifts' mean size (59% in HSE06 and 52% in PBEsol). Of the 34 that were measured at 0.3 eV or more, it gave 33 the right sign and 1 almost no shift, but it gave the smaller shift of Si–H in silicon the wrong sign. All are lines of O, C, Si, Ge or As, so no metal's line was checked, and none was measured at a lone defect in a bulk crystal. They are of the same bond at a surface, at an interface or in a film, where its strain, screening and charge differ. Our shift was too large in 13 of the 14 where our defect was charged (mostly O–H), and too small in 15 of the 22 where it was neutral. On 6 shifts between two forms of a guest, mostly in heavily doped or implanted samples, r²SCAN's mean miss was 2.55 eV (89%), with every sign right. Most of that miss is from two shifts in SiO₂ between forms of opposite charge, which it made about 2.5 times too large.", "known_error": "In our tests in r²SCAN, a cell about twice as large moved 35 shifts at 16 charged defects by a mean 0.02 eV (1.5% of their mean size) and at most 0.08, and 12 shifts at 6 neutral ones by a mean 0.04 eV (6%) and at most 0.15, at a deep defect in silicon. A cutoff of 600 eV with harder PAW files for the light elements moved 20 shifts by a mean 0.01 eV (0.7%). Like atoms' core levels in the perfect cells differ by up to 0.04 eV, and mostly by under 0.01, so a shift of under 0.1 eV means little. Searching 61 defects again, with three times the random moves, found a lower state at 7 of their 183 stable charges (4%).", "lines": [{"line": "F 1s", "atom": "F1", "which": "the defect's own F", "neighbours_in_r²SCAN": "1 Li at 1.98 Å, 2 Ga at 2.01 Å and 1 O at 2.56 Å", "Bader_charge_in_r²SCAN_e": -0.79, "against": "the line of F_O(+1) in the same crystal", "shift_eV": {"r²SCAN": -1.38, "HSE06": -1.42, "PBEsol": -1.31}, "agreement_between_methods": "The three methods agree on the sign. They span 0.11 eV, or 8% of their mean size.", "parts_in_r²SCAN_eV": {"initial_state": -1.56, "screening": 0.18}, "alignment_and_images_included_in_r²SCAN_eV": -0.68, "reference_sites_in_r²SCAN": [{"neighbours": "3 Ga at 1.93 to 2.18 Å", "Bader_charge_e": -0.79}]}, {"line": "Li 1s", "atom": "Li2", "which": "the defect's own Li", "neighbours_in_r²SCAN": "3 O at 1.84 to 1.90 Å and 1 F at 1.98 Å", "Bader_charge_in_r²SCAN_e": 0.85, "against": "the line of Li_Ga(-2) in the same crystal", "shift_eV": {"r²SCAN": 0.04, "HSE06": 0.07, "PBEsol": 0.11}, "agreement_between_methods": "The three methods don't settle the sign, as at least one is within 0.1 eV of zero. They span 0.07 eV.", "parts_in_r²SCAN_eV": {"initial_state": 0.09, "screening": -0.05}, "alignment_and_images_included_in_r²SCAN_eV": 0.3, "reference_sites_in_r²SCAN": [{"neighbours": "6 O at 1.98 to 2.26 Å", "Bader_charge_e": 0.87}]}, {"line": "O 1s", "atom": "O4", "which": "the O whose bonds the defect changes most, or one of several such, which is on or near a site of its own, 1.8 Å from the nearest part of the defect", "neighbours_in_r²SCAN": "2 Ga at 1.78 to 1.84 Å and 1 Li at 1.84 Å", "Bader_charge_in_r²SCAN_e": -1.32, "against": "the line of O on the same kind of site in the perfect crystal", "shift_eV": {"r²SCAN": -1.67, "HSE06": -1.72, "PBEsol": -1.62}, "shift_from_the_mean_line_of_all_its_sites_eV": {"r²SCAN": -1.55, "HSE06": -1.59, "PBEsol": -1.51}, "agreement_between_methods": "The three methods agree on the sign. They span 0.10 eV, or 6% of their mean size.", "parts_in_r²SCAN_eV": {"initial_state": -1.75, "screening": 0.08}, "alignment_and_images_included_in_r²SCAN_eV": -0.38, "reference_sites_in_r²SCAN": [{"share": 0.33, "neighbours": "4 Ga at 1.87 to 2.08 Å", "Bader_charge_e": -1.31, "shift_from_the_mean_eV": 0.1}, {"is_this_atom's": true, "share": 0.33, "neighbours": "3 Ga at 1.84 to 1.94 Å", "Bader_charge_e": -1.3, "shift_from_the_mean_eV": 0.12}, {"share": 0.33, "neighbours": "3 Ga at 1.84 to 1.94 Å", "Bader_charge_e": -1.3, "shift_from_the_mean_eV": -0.22}]}], "structure_in_r²SCAN": {"shape": "One F lies on a 3-fold site of O, with 1 Li at 1.98 Å, 2 Ga at 2.01 Å and 1 O at 2.56 Å. One Li lies on a 4-fold site of Ga, with 3 O at 1.84 to 1.90 Å and 1 F at 1.98 Å. Those two atoms are 1.98 Å apart. The site of O that holds F is of kind 3 of 3, which has 3 Ga at 1.84 to 1.94 Å in the perfect crystal. The site of Ga that holds Li is of kind 1 of 2, which has 4 O at 1.84 to 1.87 Å in the perfect crystal.", "largest_force_eV_per_Å": 0.03, "nearest_and_most_shifted_atoms": {"columns": "atom, x, y and z (Å from the defect's middle), Bader charge (e), and initial-state shift (eV; F 1s, Ga 2p, Li 1s and O 1s) from its own site in the perfect crystal, or for one of the defect's own atoms from its reference", "rows": ["F1 0.237 0.000 0.962 -0.79 -1.56", "Li2 -0.236 0.000 -0.962 +0.85 +0.09", "O3 -1.261 -1.518 -1.129 -1.32 -1.75", "O4 -1.260 1.520 -1.127 -1.32 -1.75", "O5 1.184 0.004 -2.230 -1.32 -1.42", "Ga6 -0.121 1.582 2.156 +2.01 +0.06", "Ga7 -0.122 -1.581 2.158 +2.01 +0.06", "O8 -0.275 0.000 3.472 -1.31 -0.04", "O9 1.771 1.506 2.767 -1.31 -0.13", "O10 1.776 -1.503 2.770 -1.31 -0.11", "O11 -1.995 -1.514 1.768 -1.29 -0.13", "O12 -1.994 1.518 1.768 -1.29 -0.13", "Ga13 -0.243 2.959 -0.848 +1.90 -0.70", "Ga14 -0.252 -2.961 -0.844 +1.90 -0.70", "O15 0.258 3.030 0.945 -1.30 -0.29", "O16 0.255 -3.030 0.948 -1.30 -0.29", "Ga17 -3.079 -1.508 -1.435 +1.98 -0.60", "Ga18 -3.077 1.517 -1.437 +1.98 -0.60", "Ga19 1.301 1.484 -3.516 +1.99 -0.55"]}, "references": {"F_O(+1)": "One F lies on a 3-fold site of O, with 3 Ga at 1.93 to 2.18 Å. The site of O that holds F is of kind 3 of 3, which has 3 Ga at 1.84 to 1.94 Å in the perfect crystal.", "Li_Ga(-2)": "One Li lies on a 6-fold site of Ga, with 6 O at 1.98 to 2.26 Å. The site of Ga that holds Li is of kind 2 of 2, which has 6 O at 1.94 to 2.07 Å in the perfect crystal."}, "primitive_cell_Å": ["0.0000 3.0398 0.0000", "-1.3888 0.0000 5.6410", "6.1283 -1.5199 0.0022"], "supercell_matrix": [[-2, -2, -1], [-4, 1, 0], [1, -1, -2]], "nearest_image_Å": 12.6}, "run_times": ["r²SCAN relaxation in VASP, with core levels and a triplet's single point, 3 runs (170 atoms): 1,823 to 2,385 s each on 16 vCPUs (AMD EPYC).", "r²SCAN relaxation of the perfect cell in VASP, with core levels (170 atoms): 1,010 s on 16 vCPUs (AMD EPYC).", "r²SCAN single point in VASP, and its Bader charges in critic2, 4 runs (170 atoms): 459 to 624 s each on 16 vCPUs (AMD EPYC, Intel Xeon).", "r²SCAN single points without a core hole and with each, in VASP, from a semilocal warm-up, 4 runs (170 atoms): 901 to 1,673 s each on 16 vCPUs (AMD EPYC).", "HSE06 single point without a core hole, in VASP, from a semilocal warm-up, 4 runs (170 atoms): 2,408 to 2,837 s each on 16 vCPUs (AMD EPYC, Intel Xeon).", "HSE06 single point with a core hole, in VASP, from a semilocal warm-up, 8 runs (170 atoms): 2,571 to 3,649 s each on 16 vCPUs (AMD EPYC, Intel Xeon).", "PBEsol single points without a core hole and with each, in VASP, from a semilocal warm-up, 4 runs (170 atoms): 421 to 1,175 s each on 16 vCPUs (AMD EPYC).", "PBEsol single point without a core hole, in VASP, from a semilocal warm-up (170 atoms): 371 s on 16 vCPUs (AMD EPYC)."]}